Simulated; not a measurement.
{"stack_from_the_bottom_up": "Cu(111) | about 3 C atoms per nm² | Cu(111)", "subject": "The electrical resistance and the adhesion of a join that holds foreign atoms, such as an etch, a precursor or the air leaves, as at the floor of a via in a chip's wiring.", "series": ["Conductors on both sides of about 3 C atoms per nm² (what changes is the conductor)", "C between two crystals of Cu(111) (what changes is its amount)", "About 3 foreign atoms per nm² between two crystals of Cu(111) (what changes is their element)"], "method": {"structure": "Plane-wave PAW r²SCAN in our DFT code, at 0 K, with a smooth cutoff centred on 450 eV and no spin–orbit coupling. The slab has 121 atoms and 66 Å², with vacuum beyond it and a dipole correction. Its crystals share one plane lattice, at which each bulk was relaxed along the normal. Each lead's outer planes keep that bulk's spacing, and the upper ones move as one block. The rest was relaxed with 12 k-points in the plane and 0.2 eV of Gaussian smearing, without spin.", "search": "The learned potentials PET-MAD-XS and PET-MAD proposed forms, in 945 relaxations and short anneals. Those varied each crystal's translation and twin, the foreign atoms' places, and the number of each lead's atoms at its face (by whole formula units), which come from or go to its bulk. 4 of 4 independent searches ended within 0.01 J/m² of PET-MAD's lowest. r²SCAN relaxed 14 forms, and the lowest that kept both leads' crystals whole is given. The faces, their orientation and the repeat were chosen, and the foreign atoms were kept at the join and from forming a gas's molecules, so their loss wasn't tried.", "resistance": "Landauer transmission at zero bias between two semi-infinite perfect crystals, from plane-wave PAW DFT in our DFT code, in r²SCAN, PBEsol and LAK (the meta-GGA of Lebeda, Aschebrock and Kümmel), all on one structure. The junction's potential comes from a slab of 241 atoms, with about 15 Å or more of each crystal, k-points that span 38 Å or more, a Gaussian smearing of 0.1 eV and no search for lower electronic states. Each crystal's potential comes from a bulk run of its own. The plane waves fade out smoothly around 450 eV in r²SCAN, 390 eV in PBEsol and 570 eV in LAK. The conductance per area, G, is averaged over the electrons' energies at 300 K, with the atoms at rest, and is summed over 74 inequivalent k-points in r²SCAN, on a fixed mesh of 12×12. With G₁ and G₂ the perfect crystals' ballistic conductances, the specific resistance is 1/G − (1/G₁ + 1/G₂)/2, a formula that takes the arriving electrons' directions to be randomised. 1 fΩ m² is 10⁻¹⁵ Ω m².", "adhesion": "The work of separation is the least that was found for a cut at the join, with the foreign atoms free to take any place on either face, so a fast crack may need more. The leads' atoms only relax after each such move, though that can rebuild a face. None comes from or goes to the bulk on parting, so the faces keep any vacancies of the join. The potentials relaxed 699 partings, and r²SCAN their best 4. Those came from two independent searches, whose works agreed within 0.01 J/m². They tried other places for the foreign atoms only in cuts that ran among them or within about a plane of the nearest, though then from any depth, and only relaxed the other cuts. Each half keeps the stack's plane lattice, and was shaken and relaxed by r²SCAN, with no other search for reconstructions. The energies are single points with 28 k-points and 0.15 eV of smearing, extrapolated to none, each with a search for lower electronic states, which tries other magnetic orders in r²SCAN only. PBEsol and RPBE use r²SCAN's structures, scaled evenly to their own mean volume of the two leads."}, "checks_and_errors": {"resistance": "This method missed its lab check. On sharp joins of 27 pairs of elemental metals, the main method differed from the resistances measured in cold, mostly sputtered multilayers by a factor of 1.8 on average, with 16 too high, and several off by over threefold. A magnet counted by a quarter of the sum of its two spins' resistances. Without the 4 pairs that mix most in those samples the mean factor was 1.6. Where two pairs' measurements differ by over 75%, it ordered them rightly 83% of the time. Through a layer of h-BN it was many orders of magnitude under the one measurement, whose transferred sheet may not have been in clean contact. We found no usable measurement for a conducting liner, a residue or a compound's join. As a second code, SIESTA with TBtrans repeated 88 of our smaller junctions in PBEsol, on the same structures and by the same formula. Of those, 53 had a liner or residue, and 81 were drawn at random. It gave no result on 2 more. It hadn't finished 2 more. Our DFT code's whole resistance differed from SIESTA's by a median 1.9%, and by at most 17%.", "adhesion": "Works of adhesion missed our lab check, on 12 similar pairs, nearly all with Cu. Clean cells at 0 K differed from the measurements, most of which were made hot, by 99% of their size on average (10 too high).", "our_tests_of_these_stacks": "In 12 stacks, longer leads with refined k-points moved the resistance by under 4%, but by 9% through graphene. In eight, denser k-points moved the work by under 1%. The structure is far less sure. Nearly tied forms have differed twofold in resistance. In ten such joins a repeat of 1.6 to 2 times the area, with nearly the same amount, changed the resistance by a median 11% and by up to 33%. It changed the work by a median 11% and by up to 43%, except that the weakest join's doubled. Those changes include any misses of the searches. In 12 drawn at random, a search of twice the effort from another seed ended over 0.01 J/m² lower twice and higher twice, by up to 0.09 J/m² (about 4% of a typical work). ", "limits": "A join with foreign atoms is in the lowest form that was found with the conductors' faces free to rearrange, and not as a process would leave it. Leads of one conductor are aligned or twinned, so their clean join has no ordinary grain boundary and little or no resistance, whereas two conductors' has its own. The repeat is too small for wide islands. Semilocal functionals can make an oxide or a halide conduct too well."}, "layers_in_r²SCAN": {"lower Cu": {"crystal": "fcc", "surface_cells": 12, "principal_strains_in_the_plane_percent": [0.0, 0.0], "strain_along_the_normal_percent": 0.0}, "C": {"atoms": {"C": 2}, "atoms_per_nm2": 3.0, "range_of_their_heights_A": 0.8}, "upper Cu": {"crystal": "fcc", "surface_cells": 12, "principal_strains_in_the_plane_percent": [0.0, 0.0], "strain_along_the_normal_percent": 0.0, "least_angle_between_its_closest_rows_and_those_of_the_crystal_below_deg": 0, "orientation": "the lower lead's"}, "the_conductor's_atoms_at_the_join_beyond_two_perfect_faces": -1}, "resistance": {"by_method": {"r²SCAN": {"specific_resistance_fOhm_m2": 0.305, "conductance_per_fOhm_m2": 0.8321, "perfect_crystal's_ballistic_conductance_per_fOhm_m2": 1.12, "percent_of_channels_reflected": 25.4, "change_in_the_resistance_on_every_other_k_point_percent": 1.2}, "PBEsol": {"specific_resistance_fOhm_m2": 0.303, "conductance_per_fOhm_m2": 0.8335, "perfect_crystal's_ballistic_conductance_per_fOhm_m2": 1.11, "percent_of_channels_reflected": 25.2, "change_in_the_resistance_on_every_other_k_point_percent": 1.2}, "LAK": {"specific_resistance_fOhm_m2": 0.311, "conductance_per_fOhm_m2": 0.8291, "perfect_crystal's_ballistic_conductance_per_fOhm_m2": 1.12, "percent_of_channels_reflected": 25.8, "change_in_the_resistance_on_every_other_k_point_percent": 1.1}}, "range_across_methods_as_percent_of_their_mean": 2.8, "what_it_adds_to_a_via_of_10_by_10_nm_in_r²SCAN_ohm": 3.05}, "adhesion": {"the weakest cut": {"work_of_separation_J_m2": {"r²SCAN": 2.79, "PBEsol": 2.99, "RPBE": 1.94}, "C_atoms_on_each_half": {"lower": 0, "upper": 2}, "outer_layers_of_each_relaxed_half_ending_at_its_face": {"lower": "12 Cu / 12 Cu / 12 Cu", "upper": "12 Cu / 11 Cu + 2 C"}, "work_functions_of_the_parted_faces_in_r²SCAN_eV": {"lower half": 4.85, "upper half": 4.74}}}, "other_low_forms": [{"upper_lead's_orientation": "turned by 180° about the normal from the given form's", "r²SCAN_energy_over_the_given_form_J_m2": 0.006, "r²SCAN_specific_resistance_fOhm_m2": 0.309}, {"r²SCAN_energy_over_the_given_form_J_m2": 0.01, "r²SCAN_specific_resistance_fOhm_m2": 0.308}], "bonds_and_charges_in_r²SCAN": {"C": {"its_atoms": {"C": {"atoms": 2, "mean_bader_charge_e": -0.61}}, "their_neighbours": {"C-C": {"shortest_A": 1.37, "within_1.82_A": {"for_each_atom": 1.0, "mean_A": 1.37}}, "C-Cu": {"shortest_A": 2.08, "within_2.5_A": {"for_each_atom": 4.0, "mean_A": 2.09}}}, "the_leads'_atoms_within_its_range_of_heights": {"Cu": {"atoms": 11, "mean_bader_charge_e": 0.06}}, "the_leads'_atoms_that_it_touches_beyond_that_range": {"Cu": {"atoms": 4, "mean_bader_charge_e": 0.11}}}, "the leads' deeper relaxed planes": {"lower Cu": {"Cu": {"atoms": 24, "mean_bader_charge_e": 0.0}}, "upper Cu": {"Cu": {"atoms": 22, "mean_bader_charge_e": 0.0}}}, "net_bader_charge_e_per_nm2": {"C": -1.8}}, "notes": ["From the bottom up, the repeat's layers of atoms around the C are 12 Cu / 12 Cu / 11 Cu + 2 C (over 0.8 Å) / 12 Cu / 12 Cu, with 2.1, 2.1, 2.1 and 2.1 Å between their mean heights. Those foreign atoms have 1 bond to each other. The plane there that the fewest bonds between the leads' atoms cross has 92% as many as in the lower crystal, counting a bond as fading from 2.6 to 2.91 Å."], "structure": {"about": "The relaxed slab. Its first 24 atoms and its next 24 are perfect crystal, which the lower and the upper lead continue.", "cell_A": [[8.7585, 0.0, 0.0], [-4.3793, 7.5851, 0.0], [0.0, 0.0, 32.0]], "atoms_A": [["Cu", -2.92, 5.057, 8.564], ["Cu", 1.46, 0.0, 8.564], ["Cu", 1.46, 2.528, 8.564], ["Cu", 1.46, 5.057, 8.564], ["Cu", 5.839, 0.0, 8.564], ["Cu", 5.839, 2.528, 8.564], ["Cu", -0.73, 3.793, 8.564], ["Cu", -0.73, 6.321, 8.564], ["Cu", 3.649, 1.264, 8.564], ["Cu", 3.649, 3.793, 8.564], ["Cu", 3.649, 6.321, 8.564], ["Cu", -0.73, 1.264, 8.564], ["Cu", -3.649, 6.321, 6.5], ["Cu", 0.73, 1.264, 6.5], ["Cu", 0.73, 3.793, 6.5], ["Cu", 0.73, 6.321, 6.5], ["Cu", 5.109, 1.264, 6.5], ["Cu", 5.109, 3.793, 6.5], ["Cu", -1.46, 5.057, 6.5], ["Cu", 2.92, 0.0, 6.5], ["Cu", 2.92, 2.528, 6.5], ["Cu", 2.92, 5.057, 6.5], ["Cu", 7.299, 0.0, 6.5], ["Cu", -1.46, 2.528, 6.5], ["Cu", 4.361, 0.04, 23.01], ["Cu", 4.361, 2.569, 23.01], ["Cu", 4.361, 5.097, 23.01], ["Cu", -0.018, 0.04, 23.01], ["Cu", -0.018, 2.569, 23.01], ["Cu", -0.018, 5.097, 23.01], ["Cu", 2.171, 6.361, 23.01], ["Cu", 6.551, 1.305, 23.01], ["Cu", -2.208, 3.833, 23.01], ["Cu", -2.208, 6.361, 23.01], ["Cu", 2.171, 1.305, 23.01], ["Cu", 2.171, 3.833, 23.01], ["Cu", 0.712, 6.361, 25.074], ["Cu", 5.091, 1.305, 25.074], ["Cu", 5.091, 3.833, 25.074], ["Cu", -3.668, 6.361, 25.074], ["Cu", 0.712, 1.305, 25.074], ["Cu", 0.712, 3.833, 25.074], ["Cu", 2.901, 5.097, 25.074], ["Cu", 7.28, 0.04, 25.074], ["Cu", -1.478, 2.569, 25.074], ["Cu", -1.478, 5.097, 25.074], ["Cu", 2.901, 0.04, 25.074], ["Cu", 2.901, 2.569, 25.074], ["Cu", -0.72, 1.285, 14.751], ["Cu", -0.757, 3.8, 14.734], ["Cu", -0.732, 6.309, 14.759], ["Cu", 3.682, 1.213, 14.7], ["Cu", 3.643, 3.793, 14.76], ["Cu", 3.66, 6.35, 14.738], ["Cu", 1.468, 0.005, 14.747], ["Cu", 1.471, 2.541, 14.76], ["Cu", 1.455, 5.068, 14.75], ["Cu", 5.854, -0.003, 14.759], ["Cu", 5.839, 2.525, 14.744], ["Cu", 5.822, 5.063, 14.751], ["Cu", -1.455, 2.529, 12.676], ["Cu", -1.461, 5.059, 12.681], ["Cu", -1.458, 7.577, 12.673], ["Cu", 2.929, 2.524, 12.676], ["Cu", 2.926, 5.056, 12.694], ["Cu", 7.305, 0.007, 12.682], ["Cu", 0.74, 1.27, 12.693], ["Cu", 0.736, 3.791, 12.692], ["Cu", 0.736, 6.319, 12.69], ["Cu", 5.124, 1.264, 12.673], ["Cu", 5.109, 3.791, 12.694], ["Cu", -3.644, 6.323, 12.677], ["Cu", -2.189, 3.792, 10.623], ["Cu", -2.188, 6.321, 10.613], ["Cu", 2.191, 1.265, 10.618], ["Cu", 2.192, 3.794, 10.618], ["Cu", 2.193, 6.32, 10.625], ["Cu", 6.573, 1.264, 10.613], ["Cu", 0.005, 2.53, 10.621], ["Cu", 0.003, 5.056, 10.623], ["Cu", 4.384, -0.001, 10.622], ["Cu", 4.383, 2.529, 10.617], ["Cu", 4.38, 5.056, 10.622], ["Cu", 0.004, 0.001, 10.624], ["Cu", 4.356, 2.555, 16.808], ["Cu", 2.176, 6.33, 16.835], ["Cu", 6.548, 1.282, 16.821], ["Cu", -2.194, 6.347, 16.821], ["Cu", 2.18, 1.303, 16.808], ["Cu", -2.202, 3.814, 16.819], ["Cu", 4.385, 5.087, 16.82], ["Cu", -0.011, 0.022, 16.82], ["Cu", -0.03, 2.54, 16.819], ["Cu", -0.002, 5.071, 16.829], ["Cu", 4.367, 0.021, 16.82], ["Cu", 2.9, 2.556, 18.896], ["Cu", 2.883, 5.084, 18.878], ["Cu", 7.267, 0.038, 18.894], ["Cu", -1.467, 2.565, 18.889], ["Cu", -1.484, 5.1, 18.893], ["Cu", 2.879, 0.044, 18.881], ["Cu", 5.086, 1.316, 18.883], ["Cu", 5.11, 3.824, 18.905], ["Cu", 5.074, 6.342, 18.889], ["Cu", 0.696, 1.277, 18.903], ["Cu", 0.718, 3.832, 18.876], ["Cu", 0.672, 6.412, 18.938], ["Cu", 3.625, 1.305, 20.951], ["Cu", 3.624, 3.834, 20.947], ["Cu", 3.621, 6.357, 20.944], ["Cu", -0.754, 1.304, 20.958], ["Cu", -0.748, 3.835, 20.944], ["Cu", -0.763, 6.363, 20.962], ["Cu", 5.818, 0.047, 20.961], ["Cu", 5.823, 2.567, 20.956], ["Cu", -2.942, 5.096, 20.959], ["Cu", 1.433, 0.034, 20.955], ["Cu", 1.434, 2.57, 20.947], ["Cu", 1.432, 5.1, 20.96], ["C", 2.469, 3.344, 16.415], ["C", 1.887, 4.294, 17.212]]}, "run_times": ["r²SCAN relaxation of a bulk crystal, in our DFT code (1 atoms): 5 s on 8 vCPUs (AMD EPYC).", "r²SCAN relaxation of the bulk crystals on their common plane lattice, in our DFT code (1 atoms): 6 s on 8 vCPUs (AMD EPYC).", "search for the stack's forms with the learned potentials PET-MAD-XS and PET-MAD, 4 runs (121 atoms): 1,271 to 3,742 s each on 16 vCPUs (AMD EPYC, Intel Xeon).", "r²SCAN relaxation of the stack, in our DFT code, 14 runs (119 to 122 atoms): 14 to 24 s each on one H200.", "r²SCAN single point of a strained bulk crystal, in our DFT code (1 atoms): 15 s on 8 vCPUs (AMD EPYC).", "r²SCAN single point, in our DFT code, 5 runs (60 to 121 atoms): 27 to 69 s each on one H200.", "search for the weakest cut with the learned potentials PET-MAD-XS and PET-MAD, 2 runs (121 atoms): 287 to 492 s each on 16 vCPUs (AMD EPYC).", "r²SCAN relaxation of one of the parted halves, in our DFT code, 8 runs (48 to 73 atoms): 8 to 20 s each on one H200.", "PBEsol relaxation of a bulk crystal, in our DFT code (1 atoms): 5 s on 8 vCPUs (AMD EPYC).", "PBEsol single point, in our DFT code, 3 runs (60 to 121 atoms): 15 to 27 s each on one H200.", "RPBE relaxation of a bulk crystal, in our DFT code (1 atoms): 5 s on 8 vCPUs (AMD EPYC).", "RPBE single point, in our DFT code, 3 runs (60 to 121 atoms): 14 to 27 s each on one H200.", "r²SCAN transmission in our DFT code, 3 runs (241 atoms): 93 to 106 s each on one H200.", "PBEsol transmission in our DFT code (241 atoms): 78 s on one H200.", "LAK transmission in our DFT code (241 atoms): 123 s on one H200."]}